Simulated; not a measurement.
{"formula": "Fe2GeO4", "space_group": "I4_1/a", "property": "the band gap in LAK, TASK, mTASK or HLE17, semilocal stand-ins for a hybrid", "method": {"name": "a meta-GGA made for gaps, starting from the crystal as relaxed in r²SCAN+U (U = 2.5 eV on Fe)", "program": "VASP 6.6.1", "settings": {"functional": "TASK"}, "run_in": "TASK", "in_general": "Each meta-GGA is self-consistent on the ground state's structure and magnetic order, without spin–orbit coupling. In our tests against measured gaps, mean errors for s–p semiconductors and wide-gap insulators were: TASK +0.1 and −0.5 eV, mTASK +0.4 and +0.5, LAK −0.2 and −2.4, HLE17 −0.3 and −1.7, and r²SCAN −0.6 and −2.5. All were low for oxides with empty d shells, and TASK averaged −0.7 in oxides and fluorides. VASP gives the levels, and our own scripts find the band edges. Any check in GPAW calls Libxc through a wrapper of our own for LAK and HLE17, and makes some of its PAW files afresh."}, "caution": "Some of these results are doubtful; see the notes after them.", "values": {"band_gap_in_TASK_in_eV": 0.5, "excess_of_the_least_direct_gap_over_the_band_gap_in_TASK_in_eV": 0.02}, "structure": {"origin_choice": 2, "cell": {"a": 5.953, "c": 8.469}, "sites": [["Fe", "8c", 0, 0, 0], ["Ge", "4b", 0, 0.25, 0.625], ["O", "16f", 0.0054, 0.0062, 0.7463]], "relaxed_in": "r²SCAN+U (U = 2.5 eV on Fe)", "starting_structure": "a measured one from the Crystallography Open Database"}, "notes_on_the_results": {"notes": ["Band gap in TASK, by VASP, on the structure and in the magnetic order that r²SCAN+U gave: 0.50 eV, indirect. The least direct gap is 0.51 eV. That is in the zone of the magnetic cell, which is twice as large as the crystal's primitive cell and folds its bands. It has no U, but was started by a run in r²SCAN with one, in the ground state's filling of the d orbitals, and ended with markedly different occupations.", "Band gap in r²SCAN+U itself, by our DFT code in the ground state: 1.65 eV, direct.", "Moments within atomic spheres in TASK: Fe 3.55 μB (r²SCAN+U has 3.47)."], "on_the_method": {"caveats": ["The run that gave this gap has no U, but was started by a run in r²SCAN with one, in the ground state's filling of the d orbitals, and ended with markedly different occupations."]}}, "run_times": {"this_calculation": ["VASP, TASK ground state and band-edge search, including its r²SCAN+U start (28 atoms, 32 k-points, spin-polarised): 2.7 h on 16 vCPUs (AMD EPYC)."]}}